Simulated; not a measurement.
{"formula": "AgNpI6", "space_group": "C2/m", "property": "Mössbauer parameters", "of": {"nucleus": "237Np"}, "method": {"name": "r²SCAN+rVV10", "program": "dft", "known_error": "In our tests its isomer shifts missed 6 measured ones by 6 mm/s on average, of a range of 92."}, "notes": ["The parameters are for atoms at rest. They are calculated with harder PAW data than usual. Velocities are for the γ ray of 59.54 keV. The coupling is eQVzz, for the ground level's tabulated quadrupole moment Q of +3886 mb (Stone, IAEA, INDC(NDS)-0833, 2021).", "The isomer shift is against NpAl₂, from the density at the nucleus by a straight line that is fitted to the measured shifts of 6 sites. So few sites, of which only one is in a metal, make the known error itself unsure. The one of Np(VI) was missed by 16 mm/s when it was left out of the fit. We haven't compared this nucleus's calculated couplings with measured ones.", "Spin–orbit coupling is left out, which can move the gradients at and beside Np and I. In our tests it moved some heavy elements' by next to nothing, and Bi's in Bi₂Se₃ by over half.", "The gradients are those of the magnetic state, whose order, uneven filling of the orbitals or slight distortion can give a site a gradient or an asymmetry that the structure's symmetry forbids.", "The remaining notes are on the crystal's structure and ground state.", "A partly filled 5f shell has several states in r²SCAN, and a calculation can end in one that is up to 0.1 eV per atom above the lowest, with another gap and another ranking of the magnetic orders.", "The ground state's moments on neptunium are the spins alone, without the orbital moments that spin–orbit coupling brings. The real moments on neptunium, and their order, may be quite different, or they may vanish.", "r²SCAN puts the filled 5f levels of neptunium too high and the empty ones too low, which can close a gap.", "Without a U, r²SCAN+rVV10 can turn an insulating oxide or halide with moments into a metal.", "r²SCAN+rVV10 can give a metal moments that are too large, or that the real one lacks, and can choose the wrong order."], "values": {"sites": {"Np": {"isomer_shift_mm_per_s": 1, "quadrupole_coupling_mm_per_s": null}}}, "structure": {"cell": {"a": 7.426, "b": 12.38, "c": 7.475, "beta": 113.33}, "sites": [["Ag", "2a", 0, 0, 0], ["Np", "2d", 0, 0.5, 0.5], ["I", "4i", 0.2669, 0, 0.7369], ["I", "8j", 0.2316, 0.1689, 0.2383]], "relaxed_in": "r²SCAN+rVV10", "starting_structure": "a calculated one from the Alexandria database"}, "ground_state": {"method": "r²SCAN+rVV10", "program": "dft", "energy_above_hull_meV_per_atom": 37, "magnetic_order": "antiferromagnetic"}, "notes_on_the_results": {"notes": ["At Np the calculation gives a quadrupole coupling eQVzz of +13.48 mm/s, from Vzz = +6.89 along b and η = 0.69, with Vzz in 10²¹ V/m².", "No quadrupole coupling is given as a value, since the f shell may be partly filled, and this calculation can't be relied on for which of its orbitals are filled.", "No hyperfine field is given, since at Np it usually comes mostly from the 5f electrons' orbital moment, which needs spin–orbit coupling.", "The remaining notes are on the crystal's structure and ground state.", "Spin–orbit coupling takes the ground state's density of states at the Fermi level from 0.25 to 0.35 per eV per atom."]}, "run_times": {"this_property": ["r²SCAN+rVV10 single point with electric field gradients, 2 runs (16 atoms, spin-polarised, 800 eV cutoff): 41 min (144 k-points) and 47 min (315 k-points) on 32 vCPUs (Intel Xeon)."]}}